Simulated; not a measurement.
{"formula": "CaMg2Ag", "space_group": "Cmcm", "property": "orbital make-up of the electronic states", "method": {"name": "r²SCAN, with Löwdin's projections of the states", "program": "our DFT code", "known_error": "In our tests on 61 crystals, our DFT code and VASP agreed within 0.05 eV on a centre and 1 point on a share nine times in ten, but another choice of orbitals often changes a share by 10 to 60% of itself, and typically moves a centre by 0.1 eV, or by 0.3 for an early metal's d and 0.7 for a metal's p."}, "notes": ["Our DFT code projects the states on free atoms' orbitals, made orthogonal by Löwdin's method, and our own script averages over energy, so counts and shares are approximate.", "A shell's centre is the mean energy of the middle 80% of its filled states, over all its element's atoms, and its marks are the means around their 10% and 90% points. Its count includes its share of the bonds, so a formally empty shell has one too.", "Energies are from the Fermi level, and states are counted down to −12 eV. A shell may have gaps between its marks, so its centre is a mean and needn't be a level. Weight in a distant band can pull a mark far out, and the centre too.", "Densities of states are of both spins, and are converged to about 5%, except beside narrow peaks and in dips. Those at the Fermi level are averaged over about 0.1 eV, so beside a steep edge they take in its tail.", "The empty d shell of Ca is projected on for the shares, and not for the counts.", "The d shell of Ca is wide enough to take in part of the neighbours' states, so its weight at the Fermi level can be too high."], "caution": "Some of these results are doubtful; see the notes after them.", "structure": {"cell": {"a": 4.433, "b": 10.698, "c": 8.326}, "sites": [["Ca", "4c", 0, 0.0573, 0.25], ["Mg", "8f", 0, 0.3484, 0.0566], ["Ag", "4c", 0, 0.7699, 0.25]], "relaxed_in": "r²SCAN", "starting_structure": "a calculated one from the Open Quantum Materials Database"}, "values": {"filled_shells": {"Ag 4d": {"electrons_per_atom": 9.9, "centre_eV": -5.34, "lower_mark_eV": -5.6, "upper_mark_eV": -5.1}}, "states_at_the_fermi_level_per_eV_per_atom": 0.5, "mean_states_per_eV_per_atom_in_ranges_from_the_fermi_level": {"−1.5 to 0 eV": 0.44, "−0.3 to 0 eV": 0.53, "0 to 0.3 eV": 0.48, "0 to 1.5 eV": 0.45}, "shares_at_the_fermi_level_percent": {"Ca 3d": 33, "Ag 4d": 1, "the rest": 66}, "states_at_the_fermi_level_per_eV_per_atom_of_its_element": {"Ca 3d": 0.66, "Ag 4d": 0.026}}, "ground_state": {"method": "r²SCAN", "program": "our DFT code", "energy_above_hull_meV_per_atom": 0, "magnetic_order": "none"}, "notes_on_the_results": {"notes": ["Within 1.5 eV of the Fermi level the density of states, per eV and atom and averaged over about 0.1 eV, is highest (0.55) at −0.25 eV. Within 1.5 eV of the Fermi level it is lowest (0.30) at +1.35 eV.", "The rest of the states lies in shells that aren't named, such as most elements' outer s, or in no orbital, as between the atoms. At the Fermi level it is so large that the named shells are a poor description. Most metals' empty p shells aren't projected on, so their neighbours' counts and shares take in part of that weight."]}, "run_times": {"this_property": ["Our DFT code, r²SCAN single point with density of states, 2 runs (8 atoms, 405 k-points, 2,048-point k-mesh for the density of states): 21 to 22 s each on 16 vCPUs (AMD EPYC).", "Of these, the runs added for the analysis of the shells (methods run: r²SCAN) used 5.6 vCPU-minutes.", "Of these, the runs added for the analysis of the Fermi level (methods run: r²SCAN) used 5.9 vCPU-minutes.", "A calculation may also rest on runs that weren't added for it."]}}